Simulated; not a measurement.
{"formula": "Co3(PO4)2·8H2O", "space_group": "C2/m", "property": "effective masses", "method": {"name": "r²SCAN+U+rVV10 without spin–orbit coupling or phonons, as the bare bands' conductivity masses, averaged over each edge's carriers at 300 K", "program": "The DFT code and BoltzTraP2 26.3.1"}, "notes": ["A carrier's mass is the harmonic mean over directions.", "The distance to the next band is the least at one k-point, among the states within 0.1 eV of the edge.", "A density-of-states mass is that of one band with both spins which would hold as many carriers.", "The moments are held in their order, which a real crystal may have lost at 300 K. Another order, even of nearly the same energy, can halve or double a heavy mass.", "Values are capped at 50 mₑ. A heavier mass is only rough, and the interpolation's noise can make it far too light.", "These masses can depend strongly on the U, and with the same U two codes differed by a quarter in one of our tests. Real carriers in such a crystal may hop as small polarons, which are left out.", "Coordinates of k are in the reciprocal axes of the conventional cell.", "The remaining notes are on the crystal's structure and ground state.", "In our tests on oxides, the gap in r²SCAN with a U missed measured ones by 0.5 eV on average, and was about as often too wide as too narrow.", "r²SCAN+U+rVV10 can choose the wrong magnetic order, or give one to a crystal that really has none."], "caution": "Some of these results are doubtful; see the notes after them.", "values": {"electron_mass_mₑ": "over 50", "electron_masses_by_direction_mₑ": {"at 3° from c": 48, "at 3° from the normal to the bc plane": "over 50", "along b": "over 50"}, "electron_mass_within_layers_mₑ": "over 50", "electron_density_of_states_mass_mₑ": 16, "effective_density_of_conduction_states_at_300_K_per_cm3": 1.7e+21, "conduction_bottom_at": "zone-boundary point k = (0.5, 0.5, −0.5)", "distance_to_the_next_conduction_band_of_its_spin_eV": 1.0, "distance_to_the_conduction_bottom_of_the_other_spin_eV": 0.37, "hole_mass_mₑ": 8.0, "hole_masses_by_direction_mₑ": {"along c": 2.7, "normal to the bc plane": "over 50", "along b": "over 50"}, "hole_mass_within_layers_mₑ": 5.3, "hole_density_of_states_mass_mₑ": 7.9, "effective_density_of_valence_states_at_300_K_per_cm3": 5.5e+20, "valence_top_at": "zone-boundary point k = (1, 0, −0.5)", "distance_to_the_next_valence_band_of_its_spin_eV": 0.32, "distance_to_the_valence_top_of_the_other_spin_eV": 0.4}, "structure": {"cell": {"a": 9.972, "b": 12.962, "c": 4.669, "beta": 104.98}, "sites": [["Co", "2a", 0, 0, 0], ["Co", "4g", 0, 0.3875, 0], ["H", "8j", 0.0343, 0.2145, 0.2795], ["H", "8j", 0.1278, 0.0825, 0.6379], ["H", "8j", 0.1269, 0.2992, 0.4846], ["H", "8j", 0.1905, 0.1299, 0.9549], ["P", "4i", 0.3138, 0, 0.3839], ["O", "4i", 0.156, 0, 0.3765], ["O", "4i", 0.3927, 0, 0.7141], ["O", "8j", 0.1017, 0.1169, 0.8054], ["O", "8j", 0.1009, 0.2702, 0.2833], ["O", "8j", 0.156, 0.4002, 0.7681]], "relaxed_in": "r²SCAN+U+rVV10 (U = 2.3 eV on Co)", "starting_structure": "a calculated one from the Materials Project"}, "ground_state": {"method": "r²SCAN+U+rVV10", "program": "dft", "energy_above_hull_meV_per_atom": 0, "magnetic_order": "ferrimagnetic", "kind_of_order_is_decided_in_this_method": false}, "notes_on_the_results": {"notes": ["Electrons, whose edge lies at the zone-boundary point k = (0.5, 0.5, −0.5): 48.4 mₑ at 3° from c, 320 at 3° from the normal to the bc plane and 4500 along b, with a harmonic mean of 120. Within the layers the mass runs from 48.4 mₑ at 3° from c to 320 at 3° from the normal to the bc plane, with a harmonic mean of 84, or 49.2 with the heavier counted as 50. Their density-of-states mass, that of one band with both spins which would hold as many carriers as all their valleys do, is 16.3 mₑ. At the edge's own wavevector, the next band of its spin lies 1.24 eV higher. Among the states within 0.1 eV of the edge, that vertical distance falls to about 1.00 eV. The other spin's edge lies about 0.37 eV higher.", "Holes, whose edge lies at the zone-boundary point k = (1, 0, −0.5): 2.67 mₑ along c, 5600 normal to the bc plane and 8200 along b, with a harmonic mean of 8.02. Within the layers the mass runs from 2.67 mₑ along c to 5600 normal to the bc plane, with a harmonic mean of 5.35, or 5.08 with the heavier counted as 50. Their density-of-states mass, that of one band with both spins which would hold as many carriers as all their valleys do, is 7.85 mₑ. At the edge's own wavevector, the next band of its spin lies 0.44 eV lower. Among the states within 0.1 eV of the edge, that vertical distance falls to about 0.32 eV. The other spin's edge lies about 0.40 eV lower.", "The remaining notes are on the crystal's structure and ground state.", "The magnetic order is undecided, since the lowest states are too close to rank with confidence.", "The gap depends on the order: in r²SCAN+U+rVV10 and on the same k-points, another state, with opposed spins and no net moment, has a gap that is 0.11 eV wider."], "on_the_method": {"known_error": "We have no test on magnets or on bands as narrow as its electrons' and holes', whose masses depend strongly on the functional and the U, and whose real carriers often hop as small polarons."}}, "run_times": {"this_property": ["r²SCAN+U+rVV10 single point with band energies, 5 runs (37 atoms, 160 k-points, spin-polarised): from 27 s (bands at 1 k-point) to 1.8 min (bands at 184 k-points) on 16 vCPUs, summing to 5.2 min.", "BoltzTraP2, band interpolation and Boltzmann transport (37 atoms, 7 bands, 215 irreducible k-points): 5 s on 4 vCPUs (AMD EPYC).", "Together these used 83 vCPU-minutes."]}}